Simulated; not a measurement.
{"series": "Films of V3PN (space group Cmcm) with diffuse faces", "what_changes": "the face and the current's direction", "about": "These values are gathered from the members' own records, and the series may have further members that aren't given here. A pair of members is compared in the methods that have both. The methods disagree on it if two put it in opposite orders, each by more than any stated margin, and it's otherwise too close to tell if one is within that margin. Signs are counted likewise. A percentage is null where the mean size is within the margin. Agreement between methods doesn't show that they're right.", "quantities": [{"quantity": "the resistivity at 10 nm and 295 K, in µΩ cm", "methods_and_checks": ["Plane-wave PAW DFT, on perfect crystals, each at its functional's own 0 K lattice. Each film or square line is a flawless single crystal at 295 K, with the bulk's bands, and with walls that are assumed to scatter every electron diffusely. Grain boundaries, liners, surface states and confinement are left out, so the narrowest widths only show that model's limit. It's solved in the relaxation-time approximation, in which each state takes the transport time of the nearest patch of the Fermi surface in the bulk's full Boltzmann solution for scattering by phonons. A mean is over 192 evenly spread orientations, as for long grains in series. This model passed its lab check on elemental metals' films. With diffuse faces the main method differed from 16 measured rises in resistivity of thin single-crystal films, of 6 elemental metals and nearly all from one laboratory, by 39% on average (12 too low), where our limit for passing is 50%, and gave about half of the one magnet's. It differed from 12 less certain values by a factor of 1.5 on average. An earlier study of this model missed a stricter limit on more films. Lines are unchecked. No compound has a firm check. The indices count a conventional cell whose a, b and c are 3.10, 9.66 and 7.34 Å. In RPBE the program warned that its phonons hadn't converged with their meshes. By 295 K its mean free path is as short as 1.2 nm, or a few atomic spacings, where the Boltzmann equation is unreliable."], "members": [{"member": "(001), with the current along [100]", "r²SCAN": 61.8, "PBEsol": 79.2, "RPBE": 93.6}, {"member": "(001), with the current at right angles to [100]", "r²SCAN": 102.0, "PBEsol": 122.0, "RPBE": 150.0}, {"member": "(100), with the current along [001]", "r²SCAN": 55.5, "PBEsol": 60.0, "RPBE": 70.2}, {"member": "(100), with the current at right angles to [001]", "r²SCAN": 105.0, "PBEsol": 123.0, "RPBE": 151.0}, {"member": "(010), with the current along [100]", "r²SCAN": 62.5, "PBEsol": 80.0, "RPBE": 94.0}, {"member": "(010), with the current at right angles to [100]", "r²SCAN": 54.8, "PBEsol": 59.9, "RPBE": 70.0}, {"member": "(110), with the current along [1-10]", "r²SCAN": 100.0, "PBEsol": 119.0, "RPBE": 145.0}, {"member": "(110), with the current at right angles to [1-10]", "r²SCAN": 55.4, "PBEsol": 60.0, "RPBE": 70.2}, {"member": "(101), with the current along [10-1]", "r²SCAN": 57.1, "PBEsol": 63.9, "RPBE": 74.6}, {"member": "(101), with the current at right angles to [10-1]", "r²SCAN": 104.0, "PBEsol": 123.0, "RPBE": 151.0}, {"member": "(011), with the current along [100]", "r²SCAN": 62.1, "PBEsol": 79.6, "RPBE": 93.8}, {"member": "(011), with the current at right angles to [100]", "r²SCAN": 85.6, "PBEsol": 100.0, "RPBE": 122.0}, {"member": "(111), with the current along [1-10]", "r²SCAN": 99.8, "PBEsol": 119.0, "RPBE": 145.0}, {"member": "(111), with the current at right angles to [1-10]", "r²SCAN": 57.6, "PBEsol": 64.2, "RPBE": 75.1}], "agreement": {"margin": 0.7, "all methods": {"on_each_member's_sign": {"agree": 14, "disagree": 0}, "on_each_pair's_order": {"agree": 82, "disagree": 0, "too_close_to_tell": 9}}, "PBEsol against r²SCAN": {"on_each_member's_sign": {"agree": 14, "disagree": 0}, "on_each_pair's_order": {"agree": 82, "disagree": 0, "too_close_to_tell": 9}, "mean_difference": 13.5, "mean_absolute_difference_as_percent_of_the_mean_size": 17.8, "mean_absolute_difference_in_changes_between_members_as_percent_of_their_mean_size": 29.2}, "RPBE against r²SCAN": {"on_each_member's_sign": {"agree": 14, "disagree": 0}, "on_each_pair's_order": {"agree": 82, "disagree": 0, "too_close_to_tell": 9}, "mean_difference": 31.6, "mean_absolute_difference_as_percent_of_the_mean_size": 41.6, "mean_absolute_difference_in_changes_between_members_as_percent_of_their_mean_size": 64.4}}}]}